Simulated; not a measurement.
{"formula": "Hf3Ni2CuAl3", "space_group": "P-62m", "property": "relaxed structure and formation energy", "method": {"name": "r²SCAN", "program": "dft", "known_error": "On alloys and other crystals with few anions or none in our tests, it missed measured formation enthalpies by 0.05 eV per atom and volumes by 1.5% on average. Its competing phases and elements may have used any of our builds. Put on one zero, their energies agreed within 0.13 meV per atom in nine of ten, but about one magnetic run in fifty ended in another state."}, "notes": ["The values with spin–orbit coupling rest on a further run, with no atom moved. All the others leave it out.", "The hull is built from a list of measured and predicted phases of these elements, in the same method. Most of those were relaxed by a learned potential and then loosely by DFT, which in a few left the potential's cell as it was.", "In our tests the cohesive energies of 22 transition metals missed by 0.4 eV per atom on average, and a compound carries its elements' errors in proportion.", "The states at the Fermi level are averaged over about 0.1 eV.", "The formation energy is relative to hcp Hf, ferromagnetic fcc Ni, fcc Cu and fcc Al.", "Our list of phases has no other structure of this formula, so none was compared."], "values": {"formation_energy_eV_per_atom": -0.576, "energy_above_hull_meV_per_atom": 34, "cohesive_energy_eV_per_atom": 5.36, "band_gap_eV": 0.0, "states_at_fermi_level_per_eV_per_atom": 0.37, "unenhanced_sommerfeld_coefficient_mJ_per_K2_per_mol_of_atoms": 0.87, "density_g_per_cm3": 9.39, "volume_Å3_per_atom": 15.66, "magnetic_order": "none", "formation_energy_with_spin_orbit_eV_per_atom": -0.578, "band_gap_with_spin_orbit_eV": 0.0, "states_at_fermi_level_with_spin_orbit_per_eV_per_atom": 0.37, "dimensions_of_bonding": 3, "is_polar": false, "nearest_neighbours_Å": {"Cu–Al": 2.46, "Ni–Al": 2.58, "Hf–Ni": 2.71}, "neighbours": {"Hf": "4 Ni at 2.71 Å, 1 Cu at 2.79 Å, 6 Al (2 at 2.89 and 4 at 3.02 Å) and 6 Hf (4 at 3.53 and 2 at 3.56 Å)", "Ni": "3 Al at 2.58 Å and 6 Hf at 2.71 Å", "Cu": "6 Al at 2.46 Å and 3 Hf at 2.79 Å", "Al": "2 Cu at 2.46 Å, 2 Ni at 2.58 Å, 6 Hf (2 at 2.89 and 4 at 3.02 Å) and 2 Al at 2.94 Å"}, "shortest_distances_of_other_pairs_Å": {"Ni–Ni": 3.56, "Cu–Cu": 3.56}, "lowest_mixture_of_other_formulas": [{"formula": "HfNiAl", "space_group": "P-62m", "share_of_atoms": 0.5, "formation_energy_eV_per_atom": -0.674, "structure_is_from": "the Materials Project"}, {"formula": "Hf3NiCu2Al3", "space_group": "P-62m", "share_of_atoms": 0.5, "formation_energy_eV_per_atom": -0.545, "structure_is_from": "OQMD"}], "energy_above_that_mixture_meV_per_atom": 34}, "structure": {"cell": {"a": 6.758, "c": 3.564}, "sites": [["Hf", "3f", 0.4126, 0, 0], ["Ni", "2d", "1/3", "2/3", 0.5], ["Cu", "1a", 0, 0, 0], ["Al", "3g", 0.7492, 0, 0.5]], "relaxed_in": "r²SCAN", "before_relaxation": {"source": "a calculated one from the Open Quantum Materials Database", "space_group": "P-62m", "cell": {"a": 6.629, "c": 3.753}, "sites": [["Hf", "3f", 0.4214, 0, 0], ["Ni", "2d", "1/3", "2/3", 0.5], ["Cu", "1a", 0, 0, 0], ["Al", "3g", 0.7524, 0, 0.5]]}}, "notes_on_the_results": {"notes": ["DFT reaches this structure both by itself and after a learned potential has taken the relaxation's first steps. No distortion of lower symmetry was looked for, except any that an order of spins or orbitals brings, so the crystal may be unstable against one.", "No lower state came from starting with parallel or opposed spins."]}, "run_times": {"relaxation_and_ground_state": ["The learned potential PET-OMat, first guess at the structure, which DFT may not use (9 atoms): 8 s on 4 vCPUs (AMD EPYC).", "r²SCAN single point, 11 runs: from 14 s (9 atoms, 270 k-points, light settings) to 51 s (18 atoms, 135 k-points, spin-polarised, light settings) on 4 vCPUs, summing to 4.7 min.", "r²SCAN single point, 2 runs (18 atoms, 180 k-points, spin-polarised, light settings): 31 to 37 s each on 16 vCPUs (AMD EPYC).", "r²SCAN relaxation, 3 runs (9 atoms): from 13 s (112 k-points, 5 steps) to 47 s (360 k-points, 9 steps) on 4 vCPUs, summing to 94 s.", "r²SCAN relaxation (9 atoms, 896 k-points, 5 steps): 21 s on 16 vCPUs (AMD EPYC).", "r²SCAN single point with band energies (9 atoms, 396 k-points, bands at 148 k-points): 33 s on 4 vCPUs (AMD EPYC).", "r²SCAN single point with density of states (9 atoms, 200 k-points, 1,600-point k-mesh for the density of states): 21 s on 4 vCPUs (Intel Xeon).", "r²SCAN+SOC single point with density of states (9 atoms, 200 k-points, 1,600-point k-mesh for the density of states): 25 s on 16 vCPUs (AMD EPYC).", "Together these used 59 vCPU-minutes."]}}